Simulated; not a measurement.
{"material": "TiN(001) on TiO₂-ended BaTiO₃(001) (cubic perovskite structure)", "family": "metal films on oxides and halides", "design": {"metal": "TiN(001)", "substrate": "BaTiO3(001):TiO2"}, "interface": "TiN(001) on TiO₂-ended BaTiO₃(001) (cubic perovskite structure)", "metal_structure": "rock salt", "model": "A clean film on a clean face, at 0 K. It is strained to a common cell with at least six of its atoms to a layer, and never to a smaller one or a multiple of that, even where the two lattices match, so it usually meets the face at many different sites. The work of adhesion is the work to part them, or twice the metal's surface energy if that is less. The contact angle follows from it by the Young–Dupré equation.", "method": "r²SCAN+rVV10 with PAW at 450 eV, in the DFT code. The learned potential PET-MAD searched for the face's reconstruction and the film's placing, and DFT relaxed the lowest that it found, with the ceramic's lower half held and the film's outer layers rigid. There is no dipole correction. Each material's crystal and surface energy, and an insulator's band edges, were calculated once beforehand, and aren't among this design's timed runs.", "check_against_measurements": {"summary": "The work of adhesion was compared with published wetting, mostly read at second hand (Harding 1970, Ogino 1973, Li 1992, Gladkikh 2015, and others). Nearly all is of liquid drops, whose works were divided by 0.78, the median ratio of the liquids' measured tensions to the calculated surface energies. On 46 pairs, changes were 0.73 J/m² off, against 0.84 for predicting none, but changes of substrate alone were no better than predicting none, and Fe, Co and Ni on silica came out about 1 J/m² too low. So the least change is supported only for a change of metal. A single contact angle, fitted to all pairs, does better, at 0.60. Pairs that reacted in the laboratory were left out, though some are allowed here, such as Ti on MgO. The angle was not scored, and the height and the barrier are unchecked. Three pairs that were found later, on Y₂O₃ and BaTiO₃, were missed by 0.4 to 0.6 J/m², and leave those figures nearly as they are. Only 16 of the listed crystals were compared, so the rest are unchecked, as are films of Sb, Bi and compounds.", "properties": {"work of adhesion": {"bar": "missed, with an error in a change of 0.73 J/m² where at most 0.45 was allowed, and 73% of signs right where 80% were needed", "least_change_taken_as_resolved": "0.8 J/m²"}}, "failed": {"a work of adhesion's change between two substrates": "an error in a change of 0.68 J/m², against a bar of 0.45 and 0.60 for predicting no change"}}, "warnings": ["A barrier below about 1 eV may be no barrier at all, since r²SCAN's Fermi level stops near its own conduction edge, which lies up to 0.8 eV below HSE06's.", "There is no Hubbard U, and no spin unless the metal is a magnet, so electrons that pass to the oxide's cations are poorly described.", "The film is perfectly ordered, and none of its elements is let gather at a face. Its contact angle is only formal."], "caution": "Some of these results are doubtful; see the notes after them.", "work_of_adhesion_J_per_m2": 1.74, "work_to_part_J_per_m2": 1.74, "work_to_part_before_sides_relax_J_per_m2": 3.54, "work_to_part_by_PET_MAD_J_per_m2": 1.21, "given_back_as_sides_relax_J_per_m2": {"film": 0.49, "ceramic": 1.31}, "contact_angle_degrees": 91, "metal_surface_energy_J_per_m2": 1.78, "ceramic_surface_energy_mean_of_both_faces_J_per_m2": 1.28, "first_layer_above_highest_ceramic_atom_angstrom": 1.86, "first_layer_to_nearest_ceramic_atom": {"N–Ba": {"least_angstrom": 4.38, "mean_angstrom": 4.68, "film_atoms": 9, "film_atoms_near_the_least": 4, "near_means_within_angstrom": 0.35}, "N–O": {"least_angstrom": 2.6, "mean_angstrom": 2.73, "film_atoms": 9, "film_atoms_near_the_least": 9, "near_means_within_angstrom": 0.35}, "N–Ti": {"least_angstrom": 2.1, "mean_angstrom": 2.85, "film_atoms": 9, "film_atoms_near_the_least": 3, "near_means_within_angstrom": 0.35}, "Ti–Ba": {"least_angstrom": 4.43, "mean_angstrom": 4.61, "film_atoms": 9, "film_atoms_near_the_least": 8, "near_means_within_angstrom": 0.35}, "Ti–O": {"least_angstrom": 1.98, "mean_angstrom": 2.07, "film_atoms": 9, "film_atoms_near_the_least": 9, "near_means_within_angstrom": 0.35}, "Ti–Ti": {"least_angstrom": 2.79, "mean_angstrom": 2.92, "film_atoms": 9, "film_atoms_near_the_least": 8, "near_means_within_angstrom": 0.35}}, "in_the_top_angstrom_of_a_cell_of_the_bare_face": "2 O and 1 Ti", "area_angstrom2": 79.3, "film_principal_strains": [-0.0065, -0.0065], "angle_as_laid_between_film_shortest_in_plane_bond_and_face_shortest_repeat_degrees": 18.4, "k_mesh": [3, 3, 1], "electron_barrier_with_HSE06_edges_eV": -0.14, "ceramic_HSE06_gap_on_its_mesh_eV": 3.25, "barrier_range_over_the_middle_atoms_eV": 0.67, "barrier_definition": "The bulk's HSE06 conduction edge, lined up on the electrostatic potential at the slab's middle atoms, less the slab's r²SCAN+rVV10 Fermi level. The range is the span of those atoms' line-ups. That span is between single sites of a thin, relaxed slab, and isn't the mean's error. In 173 test designs the innermost atoms alone moved the mean by at most about 0.25 eV.", "bulk_HSE06_and_r2SCAN_edges_seconds_on_16_CPUs": 14, "structure_relaxed_by_PET_MAD": {"cell_angstrom": [[3.982, 7.965, 0.0], [-7.965, 3.982, 0.0], [0.0, 0.0, 29.71]], "elements": ["Ba", "Ba", "Ba", "Ba", "Ba", "O", "O", "O", "O", "O", "Ti", "Ti", "Ti", "Ti", "Ti", "O", "O", "O", "O", "O", "O", "O", "O", "O", "O", "Ba", "Ba", "Ba", "Ba", "Ba", "O", "O", "O", "O", "O", "Ti", "Ti", "Ti", "Ti", "Ti", "O", "O", "O", "O", "O", "O", "O", "O", "O", "O", "Ba", "Ba", "Ba", "Ba", "Ba", "O", "O", "O", "O", "O", "Ti", "Ti", "Ti", "Ti", "Ti", "O", "O", "O", "O", "O", "O", "O", "O", "O", "O", "Ti", "Ti", "Ti", "Ti", "Ti", "Ti", "Ti", "Ti", "Ti", "N", "N", "N", "N", "N", "N", "N", "N", "N", "Ti", "Ti", "Ti", "Ti", "Ti", "Ti", "Ti", "Ti", "Ti", "N", "N", "N", "N", "N", "N", "N", "N", "N", "Ti", "Ti", "Ti", "Ti", "Ti", "Ti", "Ti", "Ti", "Ti", "N", "N", "N", "N", "N", "N", "N", "N", "N", "Ti", "Ti", "Ti", "Ti", "Ti", "Ti", "Ti", "Ti", "Ti", "N", "N", "N", "N", "N", "N", "N", "N", "N"], "positions_angstrom": [[-3.976, 3.989, 5.522], [-3.976, 7.972, 5.522], [-7.959, 3.989, 5.522], [0.006, 3.989, 5.522], [0.006, 7.972, 5.522], [-1.995, 5.97, 5.5], [-1.995, 9.952, 5.5], [-5.978, 5.97, 5.5], [1.987, 5.97, 5.5], [-1.995, 1.987, 5.5], [-1.978, 5.988, 7.386], [-1.978, 9.97, 7.386], [-5.96, 5.988, 7.386], [2.004, 5.988, 7.386], [-1.978, 2.006, 7.386], [-3.99, 5.969, 7.413], [-3.99, 9.952, 7.413], [-0.008, 1.987, 7.413], [-0.008, 5.969, 7.413], [-0.008, 9.952, 7.413], [-1.995, 3.974, 7.413], [-1.995, 7.957, 7.413], [-5.978, 3.974, 7.413], [-5.978, 7.957, 7.413], [1.987, 7.957, 7.413], [-3.982, 3.982, 9.457], [-3.982, 7.965, 9.457], [0.0, 0.0, 9.457], [-0.0, 3.982, 9.457], [-0.0, 7.965, 9.457], [-1.991, 5.974, 9.457], [-1.991, 9.956, 9.457], [-5.974, 5.974, 9.457], [1.991, 5.974, 9.457], [-1.991, 1.991, 9.457], [-2.001, 5.907, 11.376], [-1.962, 9.901, 11.365], [-6.012, 5.98, 11.335], [2.038, 5.966, 11.338], [-1.995, 1.958, 11.378], [-4.012, 5.98, 11.429], [-3.969, 9.98, 11.421], [-0.009, 2.027, 11.506], [-0.011, 5.965, 11.536], [-3.965, 1.985, 11.454], [-2.005, 3.976, 11.456], [-1.963, 7.979, 11.472], [-5.991, 4.059, 11.484], [1.96, 4.036, 11.425], [2.018, 7.971, 11.486], [-4.06, 3.922, 13.382], [-4.006, 7.96, 13.196], [-3.86, 12.088, 13.546], [-0.113, 4.068, 13.582], [0.171, 7.759, 13.516], [-2.237, 5.768, 13.523], [-1.904, 10.05, 13.431], [-6.038, 6.248, 13.663], [2.267, 5.994, 13.662], [-2.032, 1.933, 13.655], [-2.573, 5.93, 15.382], [-1.806, 9.523, 15.202], [-6.042, 6.423, 15.559], [2.623, 5.971, 15.522], [-2.066, 1.951, 15.6], [-4.236, 7.088, 15.75], [-3.434, 10.223, 15.713], [-0.115, 2.2, 15.741], [-0.966, 6.018, 15.97], [-3.977, 1.4, 15.722], [-2.584, 3.81, 15.71], [-2.103, 7.88, 14.875], [-5.56, 4.719, 15.832], [1.415, 4.586, 15.81], [2.23, 7.748, 15.759], [-4.105, 14.181, 17.847], [-1.477, 12.763, 17.843], [-6.73, 15.61, 17.829], [-5.503, 11.59, 17.879], [-2.897, 10.236, 17.897], [-8.128, 12.938, 17.834], [-2.82, 16.815, 17.838], [-0.096, 15.468, 17.794], [-5.331, 18.212, 17.924], [-2.116, 14.79, 17.796], [0.589, 13.543, 17.796], [-4.752, 16.174, 17.94], [-3.487, 12.198, 17.903], [-0.826, 10.881, 17.868], [-6.112, 13.598, 17.765], [-4.85, 9.556, 17.782], [-2.124, 8.258, 17.765], [-7.414, 10.91, 17.925], [-4.765, 16.183, 20.005], [-2.119, 14.843, 19.958], [0.544, 13.537, 19.961], [-6.112, 13.549, 19.936], [-3.464, 12.2, 19.995], [-0.813, 10.884, 19.974], [-7.433, 10.89, 20.0], [-4.797, 9.544, 19.946], [-2.135, 8.239, 19.942], [-4.112, 14.192, 19.965], [-1.458, 12.864, 19.959], [-6.77, 15.532, 19.956], [-5.451, 11.548, 19.976], [-2.805, 10.213, 19.966], [-8.102, 12.884, 19.947], [-2.784, 16.842, 19.955], [-0.136, 15.518, 19.929], [-5.435, 18.186, 19.991], [-4.116, 14.199, 22.097], [-1.461, 12.872, 22.097], [-6.77, 15.527, 22.097], [-5.443, 11.544, 22.097], [-2.788, 10.217, 22.097], [-8.098, 12.872, 22.097], [-2.788, 16.854, 22.097], [-0.133, 15.527, 22.097], [-5.443, 18.182, 22.097], [-2.124, 14.863, 22.097], [0.531, 13.535, 22.097], [-4.779, 16.19, 22.097], [-3.452, 12.208, 22.097], [-0.797, 10.88, 22.097], [-6.107, 13.535, 22.097], [-4.779, 9.553, 22.097], [-2.124, 8.226, 22.097], [-7.434, 10.88, 22.097], [-4.779, 16.19, 24.21], [-2.124, 14.863, 24.21], [0.531, 13.535, 24.21], [-6.107, 13.535, 24.21], [-3.452, 12.208, 24.21], [-0.797, 10.88, 24.21], [-7.434, 10.88, 24.21], [-4.779, 9.553, 24.21], [-2.124, 8.226, 24.21], [-4.116, 14.199, 24.21], [-1.461, 12.872, 24.21], [-6.77, 15.527, 24.21], [-5.443, 11.544, 24.21], [-2.788, 10.217, 24.21], [-8.098, 12.872, 24.21], [-2.788, 16.854, 24.21], [-0.133, 15.527, 24.21], [-5.443, 18.182, 24.21]]}, "structure_relaxed_by_DFT": {"cell_angstrom": [[3.982, 7.965, 0.0], [-7.965, 3.982, 0.0], [0.0, 0.0, 29.71]], "elements": ["Ba", "Ba", "Ba", "Ba", "Ba", "O", "O", "O", "O", "O", "Ti", "Ti", "Ti", "Ti", "Ti", "O", "O", "O", "O", "O", "O", "O", "O", "O", "O", "Ba", "Ba", "Ba", "Ba", "Ba", "O", "O", "O", "O", "O", "Ti", "Ti", "Ti", "Ti", "Ti", "O", "O", "O", "O", "O", "O", "O", "O", "O", "O", "Ba", "Ba", "Ba", "Ba", "Ba", "O", "O", "O", "O", "O", "Ti", "Ti", "Ti", "Ti", "Ti", "O", "O", "O", "O", "O", "O", "O", "O", "O", "O", "Ti", "Ti", "Ti", "Ti", "Ti", "Ti", "Ti", "Ti", "Ti", "N", "N", "N", "N", "N", "N", "N", "N", "N", "Ti", "Ti", "Ti", "Ti", "Ti", "Ti", "Ti", "Ti", "Ti", "N", "N", "N", "N", "N", "N", "N", "N", "N", "Ti", "Ti", "Ti", "Ti", "Ti", "Ti", "Ti", "Ti", "Ti", "N", "N", "N", "N", "N", "N", "N", "N", "N", "Ti", "Ti", "Ti", "Ti", "Ti", "Ti", "Ti", "Ti", "Ti", "N", "N", "N", "N", "N", "N", "N", "N", "N"], "positions_angstrom": [[-3.976, 3.989, 5.522], [-3.976, 7.972, 5.522], [-7.959, 3.989, 5.522], [0.006, 3.989, 5.522], [0.006, 7.972, 5.522], [-1.995, 5.97, 5.5], [-1.995, 9.952, 5.5], [-5.978, 5.97, 5.5], [1.987, 5.97, 5.5], [-1.995, 1.987, 5.5], [-1.978, 5.988, 7.386], [-1.978, 9.97, 7.386], [-5.96, 5.988, 7.386], [2.004, 5.988, 7.386], [-1.978, 2.006, 7.386], [-3.99, 5.969, 7.413], [-3.99, 9.952, 7.413], [-0.008, 1.987, 7.413], [-0.008, 5.969, 7.413], [-0.008, 9.952, 7.413], [-1.995, 3.974, 7.413], [-1.995, 7.957, 7.413], [-5.978, 3.974, 7.413], [-5.978, 7.957, 7.413], [1.987, 7.957, 7.413], [-3.982, 3.982, 9.457], [-3.982, 7.965, 9.457], [0.0, 0.0, 9.457], [0.0, 3.982, 9.457], [0.0, 7.965, 9.457], [-1.991, 5.974, 9.457], [-1.991, 9.956, 9.457], [-5.974, 5.974, 9.457], [1.991, 5.974, 9.457], [-1.991, 1.991, 9.457], [-2.0, 5.922, 11.366], [-1.947, 9.923, 11.36], [-6.008, 5.994, 11.34], [2.046, 5.979, 11.356], [-1.986, 1.972, 11.448], [-4.013, 5.968, 11.419], [-3.978, 9.969, 11.411], [-0.001, 2.008, 11.49], [-0.022, 5.95, 11.532], [-3.987, 1.972, 11.443], [-2.007, 3.972, 11.446], [-1.962, 7.961, 11.468], [-5.984, 4.034, 11.471], [1.962, 4.012, 11.411], [2.012, 7.949, 11.47], [-4.05, 3.898, 13.369], [-4.002, 7.964, 13.17], [-3.87, 12.072, 13.506], [-0.134, 4.076, 13.558], [0.172, 7.758, 13.486], [-2.257, 5.765, 13.512], [-1.922, 10.051, 13.418], [-6.034, 6.241, 13.625], [2.241, 5.986, 13.626], [-2.023, 1.945, 13.547], [-2.567, 5.909, 15.354], [-1.811, 9.518, 15.177], [-6.061, 6.429, 15.491], [2.628, 5.975, 15.519], [-2.042, 1.88, 15.619], [-4.24, 7.077, 15.698], [-3.437, 10.241, 15.67], [-0.093, 2.207, 15.673], [-0.934, 6.003, 15.916], [-3.983, 1.422, 15.651], [-2.578, 3.83, 15.672], [-2.102, 7.87, 14.867], [-5.551, 4.721, 15.795], [1.425, 4.55, 15.749], [2.246, 7.801, 15.663], [-4.105, 14.194, 17.753], [-1.476, 12.772, 17.767], [-6.716, 15.626, 17.698], [-5.522, 11.62, 17.754], [-2.919, 10.234, 17.804], [-8.126, 12.968, 17.734], [-2.809, 16.821, 17.737], [-0.091, 15.46, 17.706], [-5.326, 18.238, 17.842], [-2.107, 14.798, 17.759], [0.591, 13.555, 17.755], [-4.752, 16.188, 17.908], [-3.485, 12.212, 17.867], [-0.813, 10.9, 17.84], [-6.114, 13.627, 17.707], [-4.856, 9.554, 17.732], [-2.131, 8.266, 17.73], [-7.415, 10.936, 17.878], [-4.762, 16.196, 19.935], [-2.119, 14.845, 19.873], [0.556, 13.552, 19.884], [-6.107, 13.57, 19.806], [-3.466, 12.213, 19.928], [-0.816, 10.897, 19.906], [-7.43, 10.904, 19.926], [-4.8, 9.562, 19.836], [-2.133, 8.257, 19.872], [-4.112, 14.207, 19.892], [-1.455, 12.875, 19.887], [-6.77, 15.546, 19.881], [-5.453, 11.565, 19.892], [-2.807, 10.228, 19.893], [-8.103, 12.9, 19.874], [-2.785, 16.854, 19.879], [-0.135, 15.535, 19.86], [-5.43, 18.203, 19.916], [-4.117, 14.212, 22.021], [-1.462, 12.884, 22.021], [-6.772, 15.539, 22.021], [-5.444, 11.557, 22.021], [-2.789, 10.229, 22.021], [-8.099, 12.884, 22.021], [-2.789, 16.867, 22.021], [-0.134, 15.539, 22.021], [-5.444, 18.194, 22.021], [-2.126, 14.875, 22.021], [0.529, 13.548, 22.021], [-4.78, 16.203, 22.021], [-3.453, 12.22, 22.021], [-0.798, 10.893, 22.021], [-6.108, 13.548, 22.021], [-4.78, 9.566, 22.021], [-2.126, 8.238, 22.021], [-7.435, 10.893, 22.021], [-4.78, 16.203, 24.133], [-2.126, 14.875, 24.133], [0.529, 13.548, 24.133], [-6.108, 13.548, 24.133], [-3.453, 12.22, 24.133], [-0.798, 10.893, 24.133], [-7.435, 10.893, 24.133], [-4.78, 9.566, 24.133], [-2.126, 8.238, 24.133], [-4.117, 14.212, 24.133], [-1.462, 12.884, 24.133], [-6.772, 15.539, 24.133], [-5.444, 11.557, 24.133], [-2.789, 10.229, 24.133], [-8.099, 12.884, 24.133], [-2.789, 16.867, 24.133], [-0.134, 15.539, 24.133], [-5.444, 18.194, 24.133]]}, "notes_on_the_results": {"known_limit": "The size of a negative barrier is unsure. Such a value says only that this method finds no barrier, with r²SCAN+rVV10's Fermi level above even HSE06's bulk conduction edge. Electrons can then enter the ceramic and bend its bands over 1 to 3 nm, so the value depends on the depth at which it's read, which here is the middle of a thin slab. On TiO₂ and titanates, and less so on NaTaO₃ and WO₃, a negative value may come more from the line-up than from bending, as it depends on which atoms place the edge. Which atoms place the edge correctly wasn't established.", "warnings": ["The ceramic's top, from which the height is taken, is at its highest O, and 0.47 Å above the bare face's. Of the atoms in its outer 1 Å, 9 of 10 O have risen by 0.21 to 0.47 Å, 3 of 5 Ti have risen by 0.17 to 0.30 Å, 1 of 10 O has sunk by 0.57 Å and 1 of 5 Ti has sunk by 0.14 Å. The rest have kept their heights within 0.1 Å."]}, "run_times": ["search of a film's placings with PET-MAD (147 atoms): 271 s on 16 vCPUs (AMD EPYC).", "r²SCAN+rVV10 relaxation of a slab, 5 runs (72 to 147 atoms): 53 to 866 s each on 16 vCPUs (AMD EPYC, Intel Xeon).", "r²SCAN+rVV10 levels of a slab (147 atoms): 101 s on 16 vCPUs (AMD EPYC)."]}